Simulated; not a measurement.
{"formula": "AcFeCoSi2", "space_group": "I-4m2", "property": "magnetic ground state among collinear orders", "method": {"name": "r²SCAN", "program": "dft", "known_error": "On metals of V to Ni other than oxides and halides in our tests, it told rightly whether a magnet has a net moment or is an antiferromagnet in 82 of 96, made strong magnets' net moments 14% too large on average, and gave moments to 13 of 22 that have no magnetic order."}, "notes": ["The moments are spins alone, and a site's is that within a sphere whose radius is about 0.4 of its atom's shortest bond.", "The values with spin–orbit coupling rest on a further run, with no atom moved and the spins started along c. All the others leave it out.", "r²SCAN puts the magnetic metals Cr, Fe and Co too low in energy beside many of their compounds, so one that has been made can seem unstable, most of all where that element is among its competing phases.", "Plain r²SCAN's moments in the antiferromagnetic metals that we tested were about right where the measured ones are large, but 1 to 2 μB too high where those are about 2 μB or less. Plain r²SCAN also gives moments, small or large, to many metals that have no magnetic order."], "caution": "Some of these results are doubtful; see the notes after them.", "structure": {"cell": {"a": 4.107, "c": 10.627}, "sites": [["Ac", "2a", 0, 0, 0], ["Fe", "2c", 0, 0.5, 0.25], ["Co", "2d", 0, 0.5, 0.75], ["Si", "4e", 0, 0, 0.3489]], "relaxed_in": "r²SCAN", "starting_structure": "a calculated one from the Alexandria database"}, "values": {"magnetic_order": "antiferromagnetic", "kind_of_order_is_decided_in_this_method": true, "net_moment_μB_per_formula_unit": 0.0, "site_moments_μB": {"Fe": [1.92, -1.92], "Co": [1.03, -1.03]}, "with_spin_orbit": {"sizes_of_spin_moments_μB": {"Fe": 1.93, "Co": 1.03}}, "without_it_on_the_same_k_points": {"sizes_of_spin_moments_μB": {"Fe": 1.93, "Co": 1.05}}, "list_of_orders": [{"order": "the ground state's order (spins opposed in half of the Co–Fe pairs at 2.90 Å and none at 5.31 Å)", "energy_meV_per_magnetic_atom": -12.0}, {"order": "spins opposed in half of the Co–Fe pairs at 2.90 Å and all at 5.31 Å", "energy_meV_per_magnetic_atom": -8.1}, {"order": "spins opposed in all of the Co–Fe pairs at 2.90 Å and none at 5.31 Å (1.5 μB on Fe)", "energy_meV_per_magnetic_atom": -5.4}, {"order": "Co opposed to Fe (spins opposed in all of the Co–Fe pairs at 2.90 Å and all at 5.31 Å) (1.3 μB on Fe)", "energy_meV_per_magnetic_atom": 0}]}, "ground_state": {"method": "r²SCAN", "program": "dft", "energy_above_hull_meV_per_atom": 47}, "notes_on_the_results": {"notes": ["By their coarse meshes of k-points, the list's energies can be several meV off.", "Spins are opposed in half of the Co–Fe pairs at 2.90 Å and in all of the Co–Co pairs at 4.11 Å. The spins form alternating (110) layers, 2.9 Å apart.", "This is the lowest state found from 21 collinear starts. The list's distances and energies, per Fe or Co atom, are from rougher runs with fewer k-points, on one structure close to the final one. With the two compared states relaxed and with the full k-points, this state lies 1.2 meV per Fe or Co atom below the state that parallel spins led to. Some spins of a parallel start turned over by themselves, so there is no relaxed parallel state to compare with.", "In its magnetic order, a distortion strains the crystal by up to 0.2%, which is averaged out in the structure that is given."]}}